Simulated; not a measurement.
{"formula": "Zn2Co3O8", "space_group": "P6_3mc", "property": "magnetic ground state among collinear orders", "method": {"name": "r²SCAN+U (U = 2.3 eV on Co)", "program": "dft", "known_error": "On oxides and halides with a U in our tests, it told rightly whether a magnet has a net moment or is an antiferromagnet in 158 of 184, missed measured ordered moments by 0.3 μB on average, and gave an order to 10 of 11 that really have none. Its competing phases and elements may have used one too. Put on one zero, their energies agreed within 0.13 meV per atom in nine of ten, but about one magnetic run in fifty ended in another state."}, "notes": ["The moments are spins alone, and a site's is that within a sphere whose radius is about 0.4 of its atom's shortest bond.", "A label such as O1 counts that element's sites, in the structure's order.", "In our tests on oxides, the gap in r²SCAN with a U missed measured ones by 0.5 eV on average, and was about as often too wide as too narrow."], "caution": "Some of these results are doubtful; see the notes after them.", "values": {"magnetic_order": "antiferromagnetic", "kind_of_order_is_decided_in_this_method": true, "net_moment_μB_per_formula_unit": 0.0, "site_moments_μB": {"Co": [0.82, -0.82], "O1": [0.2, -0.2], "O3": [0.17, -0.17]}, "list_of_orders": [{"order": "the ground state's order (spins opposed in none of the Co–Co pairs at 2.78 Å, 2/3 at 2.87 Å and 1/3 at 4.88 Å)", "energy_meV_per_magnetic_atom": -1.3}, {"order": "spins opposed in none of the Co–Co pairs at 2.78 Å, 2/3 at 2.87 Å and 5/6 at 4.88 Å", "energy_meV_per_magnetic_atom": -0.4}, {"order": "parallel spins", "energy_meV_per_magnetic_atom": 0}, {"order": "spins opposed in none of the Co–Co pairs at 2.78 Å, none at 2.87 Å and 1/4 at 4.88 Å", "energy_meV_per_magnetic_atom": 0.4}]}, "structure": {"cell": {"a": 5.645, "c": 9.215}, "sites": [["Zn", "2b", "1/3", "2/3", 0], ["Zn", "2b", "1/3", "2/3", 0.3956], ["Co", "6c", 0.1639, 0.8361, 0.6812], ["O", "2a", 0, 0, 0.0746], ["O", "2b", "1/3", "2/3", 0.7886], ["O", "6c", 0.1569, 0.8431, 0.2804], ["O", "6c", 0.4815, 0.5185, 0.5658]], "relaxed_in": "r²SCAN+U (U = 2.3 eV on Co)", "starting_structure": "a calculated one from the Materials Project"}, "ground_state": {"method": "r²SCAN+U", "program": "dft", "energy_above_hull_meV_per_atom": 112}, "notes_on_the_results": {"notes": ["By their coarse meshes of k-points, the list's energies can be several meV off.", "Learned potentials relaxed some other structures of this formula and put them higher, and DFT didn't calculate them, so one may still be lower.", "Spins are parallel out to 2.78 Å, and opposed in 2/3 of the Co–Co pairs at 2.87 Å.", "This is the lowest state found from 19 collinear starts. The list's distances and energies, per Co, are from rougher runs with fewer k-points, on the structure relaxed from parallel spins. With the full k-points, and relaxed only where that promised a gain, this state lies 1.3 meV per Co below parallel spins. Relaxing this order promised next to no gain, so its structure is the one to which the parallel start relaxed. The list leaves out further states, from +0.7 up.", "The electrons with a U may settle in several states, and this is the lowest that a search found in this cell. A run that starts from free atoms' orbitals, with high parallel spins, ends instead in a metal with moments of 2.4 μB. That lies 231 meV per atom above the lowest state that a search of the orbitals finds, with both on a starting guess that a learned potential had relaxed and DFT hadn't."]}}